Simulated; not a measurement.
{"subject": "A step of wet etching: the Ge–Si bond of GeH(SiH₃)₂–SiH₃, attacked in water by H₂SO₅, as an oxidant, with 3 further water molecules", "context": "The cluster is a free molecule that stands for one site of SiGe, with no lattice to hold it. The etchant is met in sulfuric acid with H₂O₂. Clusters and etchants are crossed systematically, so this needn't be a workable etch, and one step's rate isn't a film's etch rate.", "cluster_smiles": "[SiH3][GeH:1]([SiH3])[SiH3:2]", "etchant_smiles": "[OH:3][O:4]S(O)(=O)=O", "numbered_atoms": "1 is the centre, 2 leaves it, and 3 or an atom like it attacks, and parts from 4. Protons on N, O, S and halogens are free to move, so the names are of the starting forms.", "total_charge": 0, "method": {"search": "A learned potential (OrbMol-v2), with a correction for the solvent that we fitted to DFT, searched at random for the complexes, intermediates and saddles, with protons passing directly or by way of the other molecules. It kept only paths on which the named etchant breaks the named bond, though a water may bind the centre too, and which leave the cluster's other bonds whole. So an attack by another of the molecules, on another bond or on a capping group may be faster. Most of that search ran on a quicker network that we taught to copy the potential, which then refined the lowest. A further search sought only a 1,2-shift, in which the oxidant's O binds one end of the bond, and the other end moves on to it as the oxidant splits. All structures are closed shells, so no path by way of radicals, or of the solid's own electrons and holes, was searched.", "structures_and_vibrations": "B3LYP-D4 in PySCF, in a C-PCM continuum of water with SMD's radii (but at least 2 Å for metals), then converged the lowest candidates, followed each saddle downhill to both its ends by relaxations in short steps, and gave the vibrations, by differences of its forces. Its basis is def2-SVP on H to F, and def2-TZVP on heavier atoms without the main groups' f functions, with diffuse functions on N, chalcogens and halogens. Every structure, vibration and energy here is from DFT or beyond. ", "energies": "Final energies are single points by PySCF, in the def2-TZVPD basis with density fitting, in SMD's continuum of water at 25 °C, with SMD18's radii for Br and I and at least 2 Å for each metal. Elements past Kr have def2's scalar-relativistic core potentials, and there is no other relativity, no spin–orbit coupling and no counterpoise correction. The second continuum is C-PCM, with 1.2 times the van der Waals radii (1.32 Å for H, and at least 2.4 Å for metals) and no surface tensions. The values in a vacuum are on the same structures. There most ions with two or more negative charges don't bind their last electrons, which only the basis holds in. CCSD(T) is a composite estimate of its basis limit in a vacuum, with ωB97M-V's solvation energy added: Hartree–Fock in quadruple zeta, MP2's correlation extrapolated from triple and quadruple zeta (both by PySCF), and Psi4's DLPNO-CCSD(T) less its local MP2 in triple zeta, with its normal cut-offs, but for a tight one on pairs and looser ones on triples. The bases are jun-cc-pV(n+d)Z for H, B to F and Al to Cl, cc-pwCVnZ for the d block, and aug-cc-pwCVnZ less its highest diffuse shell for the heavier p block, with core potentials from Cu on. The d block's outer cores and the heavier p block's d shells are correlated, and other cores are frozen. On 14 small reactions of ours, the local approximation was 0.014 eV (0.6% of their mean size) from canonical CCSD(T) on average, and at most 0.04 eV (3%), and bound every complex a little too weakly.", "charges_and_bond_orders": "Charges, Wiberg's bond orders (both in intrinsic atomic orbitals) and frontier levels are ωB97M-V's in SMD. Atoms are numbered by their lines in that point's own structure, and angles are in degrees.", "free_energies": "A free energy adds to each method's energy the zero-point and thermal terms of a rigid rotor and harmonic oscillator, with Grimme's free-rotor entropy for soft modes, at 1 mol/L. Each state is the lowest arrangement that was found for it, with no symmetry number or entropy of conformers, so values are for one bond. Changes of conformer and of hydrogen bonds, the moves of protons away from an intermediate's centre or within the reactants' and products' complexes, and a metal's uptake of water are all taken to be fast.", "barriers_and_rates": "The barrier is the largest rise in free energy along the path, from the separate reactants, their complex, or any intermediate that is reached before that rise's top. B3LYP-D4, with estimated thermal terms, judges which minima off the path are so reached. But where such a minimum seemed deep enough to raise the barrier, and its way in lay within about 30 kJ/mol of that top, ωB97M-V at 25 °C settles it for all methods. Every method's barrier is along the path that is lowest by ωB97M-V, which needn't be its own lowest. Rates are Eyring's, with no tunnelling or recrossing. The continuum is that of pure water at 25 °C at every temperature, which is a rough stand-in for a hot or concentrated bath, and its own entropy is counted in the energy. Bringing molecules together costs a gas's entropy here, so a barrier from the separate reactants probably grows too fast with temperature, by roughly 15 kJ/mol in 100 K, and these rates give no reliable activation energy."}, "known_errors": "These calculations missed their check against measurements, in every method. On 31 measured rates of molecules in water, ωB97M-V's barriers are 13 kJ/mol (17%) off on average, which is over a hundredfold in rate. It orders 49 of 53 clearly different pairs of molecules' rates rightly, but its differences are about as far off as the measured ones are large. Against 19 etch rates of Si, Ge and their compounds, each taken as one site's barrier, it's 27 kJ/mol (30%) off, and orders only 16 of 21 clear pairs rightly, so it doesn't predict selectivities. Its 22 activation energies are 30 kJ/mol (51%) too low on average. No molecule tested an oxidation, fluoride's attack on Si, or any bond of Si or Ge but Si–O, and nothing tested HfO₂, ZrO₂, a low-k film or any III–V compound but AlN. For bonds of Ge, ωB97M-V rightly makes SiGe slower than Si in TMAH, but with a barrier 40 kJ/mol (46%) too high. That of Ge in H₂O₂ is 57 (83%) too high, which wrongly makes it slower than Si there, though it really etches far faster. In our oxidations by peroxides, ωB97M-V is on average 14 kJ/mol (about 12% of the barrier) above CCSD(T) at 100 highest saddles whose O–O is over 1.7 Å, by up to 49, but on average level with it at 292 shorter ones. So a barrier with a long O–O is probably too high, and its choice between two mechanisms with unlike O–O lengths is unreliable. The products' complex is the lowest oxidised form that was found, which may lie further steps beyond the last saddle. In our own tests, three new searches in place of the one, with an earlier and less thorough way of following them up, moved 102 barriers by 4 kJ/mol (6%) on average, 13 of them by over 10, and by at most 26. Converging and vibrating the structures again in a triple-zeta basis on every atom moved 21 smaller cases' barriers by 1.2 kJ/mol (1.4%) on average, and by at most 4. The forces leave out the grid's response. Adding it, on a finer grid, moved 34 structures' free energies by 0.3 kJ/mol on average (0.4% of a typical barrier), and by at most 3.", "separate_reactants": {"about": "The zero of every level is the cluster alone at 1 mol/L, and the etchant together with its waters at 1 mol/L, each in the continuum. That leaves out the coming together of HSO₅⁻ and H₃O⁺ from a dilute bath, whose free energy is +20 kJ/mol by ωB97M-V at 1 mol/L, from three waters round each.", "cluster": {"centre": "Ge2", "centre's_charge": -0.13, "centre's_neighbours": [{"atoms": "Ge2–Si4", "group": "SiH₃, which leaves", "length_ang": 2.391, "bond_order": 0.99, "charge": 0.45}, {"atoms": "Ge2–Si1", "group": "SiH₃", "length_ang": 2.391, "bond_order": 0.99, "charge": 0.45, "angle_from_the_leaving_atom": 110}, {"atoms": "Ge2–Si3", "group": "SiH₃", "length_ang": 2.391, "bond_order": 0.99, "charge": 0.45, "angle_from_the_leaving_atom": 110}, {"atoms": "Ge2–H8", "group": "H", "length_ang": 1.547, "bond_order": 0.97, "charge": -0.05, "angle_from_the_leaving_atom": 108}], "highest_filled_eV": -9.609, "lowest_empty_eV": 1.008}, "etchant_with_its_waters": {"molecules": "HSO₅⁻ + H₃O⁺ + 2 H₂O", "highest_filled_eV": -10.793}}, "mechanism": "oxidation in one step", "lowest_path_found": [{"point": "the reactants' complex", "molecules": "HSO₅⁻ + GeSi₃H₁₀ + H₃O⁺ + 2 H₂O", "free_energy_at_25_C_kJ_per_mol": {"ωB97M-V": 36.4, "PBE0-D3(BJ)": 37.9, "r²SCAN-D4": 40.0, "LC-ωPBE-D3(BJ)": 35.1, "ωB97M-V in C-PCM": 40.1}, "energy_without_thermal_terms_by_ωB97M-V_kJ_per_mol": -19.4, "centre": "Ge2", "centre's_charge": -0.13, "centre's_neighbours": [{"atoms": "Ge2–Si4", "group": "SiH₃, which leaves", "length_ang": 2.394, "bond_order": 0.99, "charge": 0.46}, {"atoms": "Ge2–Si1", "group": "SiH₃", "length_ang": 2.392, "bond_order": 1.0, "charge": 0.45, "angle_from_the_leaving_atom": 112}, {"atoms": "Ge2–Si3", "group": "SiH₃", "length_ang": 2.392, "bond_order": 0.99, "charge": 0.45, "angle_from_the_leaving_atom": 114}, {"atoms": "Ge2–H17", "group": "H", "length_ang": 1.551, "bond_order": 0.96, "charge": -0.06, "angle_from_the_leaving_atom": 107}]}, {"point": "saddle 1", "what": "Between the two ends of its descents, Ge2–O5 forms, Si4–O5 forms, Ge2–Si4 breaks, O5–O6 breaks and H24 moves from O5 to O6.", "unstable_mode_per_cm": "552i", "that_mode_mostly_changes": ["O5–O6", "Si4–O5", "Ge2–O5"], "free_energy_at_25_C_kJ_per_mol": {"ωB97M-V": 134.3, "PBE0-D3(BJ)": 106.8, "r²SCAN-D4": 74.9, "LC-ωPBE-D3(BJ)": 151.2, "ωB97M-V in C-PCM": 141.6}, "energy_without_thermal_terms_by_ωB97M-V_kJ_per_mol": 88.7, "centre": "Ge2", "centre's_charge": -0.08, "centre's_neighbours": [{"atoms": "Ge2–Si4", "group": "SiH₃(O), which leaves", "length_ang": 2.503, "bond_order": 0.77, "charge": 0.55}, {"atoms": "Ge2–Si1", "group": "SiH₃", "length_ang": 2.399, "bond_order": 0.97, "charge": 0.46, "angle_from_the_leaving_atom": 99}, {"atoms": "Ge2–Si3", "group": "SiH₃", "length_ang": 2.397, "bond_order": 0.98, "charge": 0.45, "angle_from_the_leaving_atom": 101}, {"atoms": "Ge2–O5", "group": "OH(O)(Si)", "length_ang": 2.731, "bond_order": 0.14, "charge": -0.4, "hydrogen_bonds_accepted": 0, "angle_from_the_leaving_atom": 48}, {"atoms": "Ge2–H17", "group": "H", "length_ang": 1.537, "bond_order": 0.95, "charge": -0.05, "angle_from_the_leaving_atom": 122}], "other_changing_bonds": [{"atoms": "Si4–O5", "length_ang": 2.12, "bond_order": 0.26}, {"atoms": "O5–O6", "length_ang": 1.711, "bond_order": 0.7}]}, {"point": "the products' complex", "molecules": "GeSi₂H₇SO₄⁻ + SiH₄O + H₃O⁺ + 2 H₂O", "free_energy_at_25_C_kJ_per_mol": {"ωB97M-V": -411.4, "PBE0-D3(BJ)": -392.5, "r²SCAN-D4": -392.4, "LC-ωPBE-D3(BJ)": -411.6, "ωB97M-V in C-PCM": -403.6}, "energy_without_thermal_terms_by_ωB97M-V_kJ_per_mol": -472.9, "centre": "Ge2", "centre's_charge": 0.45, "centre's_neighbours": [{"atoms": "Ge2–Si4", "group": "SiH₃(O), which leaves", "length_ang": 4.526, "bond_order": 0, "charge": 1.02}, {"atoms": "Ge2–Si1", "group": "SiH₃", "length_ang": 2.4, "bond_order": 0.97, "charge": 0.45}, {"atoms": "Ge2–Si3", "group": "SiH₃", "length_ang": 2.399, "bond_order": 0.97, "charge": 0.44}, {"atoms": "Ge2–O6", "group": "O(S)", "length_ang": 1.893, "bond_order": 0.61, "charge": -0.9, "hydrogen_bonds_accepted": 0}, {"atoms": "Ge2–H17", "group": "H", "length_ang": 1.539, "bond_order": 0.95, "charge": -0.06}]}], "barrier": {"at_25_C_kJ_per_mol": {"ωB97M-V": 134.3, "PBE0-D3(BJ)": 106.8, "r²SCAN-D4": 74.9, "LC-ωPBE-D3(BJ)": 151.2, "ωB97M-V in C-PCM": 141.6}, "range_over_the_methods_kJ_per_mol": 76.3, "that_range_as_percent_of_ωB97M-V's_barrier": 57, "by_ωB97M-V_it_runs": "from the separate reactants to saddle 1", "its_parts_by_ωB97M-V_kJ_per_mol": {"energy_in_a_vacuum": 73.2, "the_continuum": 15.6, "zero_point_energy": -3.2, "thermal_enthalpy": 2.2, "minus_T_times_entropy": 46.6}, "the_same_rise_by_the_structures'_B3LYP-D4_kJ_per_mol": 106.7}, "rates": [{"celsius": 25, "barrier_by_ωB97M-V_kJ_per_mol": 134.3, "log10_of_the_rate_per_second_with_1_mol_per_L_of_etchant_with_its_parts_together": {"ωB97M-V": -10.7, "PBE0-D3(BJ)": -5.9, "r²SCAN-D4": -0.3, "LC-ωPBE-D3(BJ)": -13.7, "ωB97M-V in C-PCM": -12.0}}, {"celsius": 80, "barrier_by_ωB97M-V_kJ_per_mol": 143.5, "log10_of_the_rate_per_second_with_1_mol_per_L_of_etchant_with_its_parts_together": {"ωB97M-V": -8.4, "PBE0-D3(BJ)": -4.3, "r²SCAN-D4": 0.4, "LC-ωPBE-D3(BJ)": -10.9, "ωB97M-V in C-PCM": -9.4}}, {"celsius": 130, "barrier_by_ωB97M-V_kJ_per_mol": 151.9, "log10_of_the_rate_per_second_with_1_mol_per_L_of_etchant_with_its_parts_together": {"ωB97M-V": -6.8, "PBE0-D3(BJ)": -3.2, "r²SCAN-D4": 0.9, "LC-ωPBE-D3(BJ)": -9.0, "ωB97M-V in C-PCM": -7.7}}], "net_reaction": {"about": "That bond's reaction with the neutral reagent, between separate molecules in the continuum with no explicit water, each at 1 mol/L but for water, which is pure. The path's own products may differ from these, as by taking up water. Against eight measured equilibria, ωB97M-V's net reactions are 28 kJ/mol (109%) too favourable for the four in which HF replaces a borate's OH, and 6 (47%) off on average for the rest.", "smiles": "O=S(=O)(O)OO + [SiH3][GeH]([SiH3])[SiH3] >> O=S(=O)(O)O + [SiH3][O][GeH]([SiH3])[SiH3]", "free_energy_at_25_C_kJ_per_mol": {"ωB97M-V": -432.8, "PBE0-D3(BJ)": -411.6, "r²SCAN-D4": -414.9, "LC-ωPBE-D3(BJ)": -429.3, "CCSD(T)": -435.5, "ωB97M-V in C-PCM": -430.7}, "energy_without_thermal_terms_by_ωB97M-V_kJ_per_mol": -434.8}, "starts_in_the_search": 13830, "series": ["Ge–SiH₃, with H or SiH₃ on the centre, in which what changes is the number of SiH₃ groups on the centre", "GeH–SiH₃, with SiH₃ or GeH₃ on the centre, in which what changes is the number of GeH₃ groups on the centre", "MH with three M′H₃ groups, one of which leaves, in which what changes is the elements M and M′", "GeH(SiH₃)₂–SiH₃ with each etchant"], "structures_ang": {"the separate cluster": ["Si 1.517 1.681 0.146", "Ge -0.335 0.299 -0.470", "Si 0.434 -1.801 -1.315", "Si -1.781 -0.033 1.405", "H 1.044 3.000 0.644", "H 2.298 1.022 1.225", "H 2.415 1.908 -1.017", "H -1.134 1.016 -1.584", "H 1.203 -2.516 -0.263", "H -0.711 -2.656 -1.726", "H 1.320 -1.600 -2.492", "H -2.950 -0.870 1.029", "H -2.279 1.270 1.921", "H -1.041 -0.719 2.496"], "the reactants' complex": ["Si 2.654 1.761 -0.663", "Ge 2.506 -0.431 -1.611", "Si 3.225 -2.054 -0.007", "Si 0.338 -0.861 -2.530", "O -3.088 -0.761 0.824", "O -2.187 -1.833 0.507", "S -0.719 -1.628 1.272", "O -0.059 -0.525 0.571", "O -0.137 -2.922 1.022", "O -1.030 -1.310 2.655", "O -2.904 1.362 -0.903", "O -1.763 1.421 3.166", "O -0.998 1.905 0.792", "H 4.072 2.208 -0.612", "H 1.886 2.744 -1.472", "H 2.115 1.771 0.721", "H 3.519 -0.478 -2.784", "H 2.764 -1.700 1.358", "H 2.728 -3.411 -0.350", "H 4.713 -2.099 0.008", "H -0.249 -2.122 -2.017", "H 0.464 -0.992 -4.009", "H -0.595 0.261 -2.265", "H -2.984 -0.123 0.070", "H -1.591 0.454 3.143", "H -2.569 1.266 -1.810", "H -3.719 1.886 -0.973", "H -2.717 1.508 3.324", "H -1.381 1.838 1.754", "H -1.771 1.847 0.142", "H -0.526 1.021 0.677"], "saddle 1": ["Si -1.671 0.630 -2.432", "Ge -0.814 -1.114 -1.025", "Si -1.719 -3.265 -1.572", "Si -2.070 -0.573 1.071", "O -0.019 -0.773 1.566", "O 0.705 -0.682 3.113", "S 1.793 0.488 3.096", "O 1.100 1.726 2.744", "O 2.252 0.448 4.476", "O 2.822 0.118 2.126", "O 3.120 0.240 -0.555", "O 0.207 2.790 0.431", "O 1.487 1.874 -1.503", "H -1.726 1.918 -1.699", "H -0.822 0.777 -3.642", "H -3.047 0.253 -2.842", "H 0.721 -1.178 -1.070", "H -1.149 -4.300 -0.672", "H -3.194 -3.237 -1.407", "H -1.394 -3.615 -2.979", "H -1.943 0.784 1.643", "H -3.336 -0.503 0.251", "H -2.360 -1.641 2.054", "H 0.293 -1.690 1.412", "H 2.186 1.178 -1.118", "H 2.966 0.188 0.422", "H 0.933 2.270 -0.691", "H -0.738 2.583 0.356", "H 0.516 2.353 1.264", "H 1.978 2.603 -1.921", "H 2.927 -0.649 -0.895"], "the products' complex": ["Si 3.911 -0.977 -0.321", "Ge 1.521 -1.180 -0.387", "Si 0.449 -2.666 1.163", "Si -0.548 2.349 -2.324", "O -2.906 0.650 -0.022", "O 0.858 0.551 -0.004", "S 1.076 1.272 1.372", "O 2.508 1.442 1.567", "O 0.473 0.410 2.399", "O 0.352 2.541 1.214", "O -2.281 -1.337 -1.545", "O -1.323 2.550 -0.858", "O -2.232 0.195 2.379", "H 4.480 -2.102 -1.107", "H 4.400 -1.061 1.075", "H 4.313 0.311 -0.936", "H 0.967 -1.304 -1.817", "H 1.142 -2.645 2.472", "H 0.539 -4.033 0.587", "H -0.976 -2.292 1.319", "H 0.830 2.883 -2.240", "H -1.331 3.105 -3.329", "H -0.523 0.919 -2.710", "H -2.335 1.421 -0.352", "H -2.661 -0.160 -0.596", "H -2.289 -2.195 -1.092", "H -1.366 -1.223 -1.853", "H -2.629 0.448 0.961", "H -0.723 2.601 -0.064", "H -1.244 0.247 2.427", "H -2.453 -0.718 2.623"]}, "run_times": ["search by a learned potential (OrbMol-v2) plus a model of solvation, 3 runs (31 atoms): 348 to 1,012 s each on 32 vCPUs (AMD EPYC).", "convergence of saddles, with the descents to their ends, by B3LYP-D4 in C-PCM water, in PySCF, 2 runs (31 atoms): 1,278 to 1,304 s each on 16 vCPUs (AMD EPYC).", "relaxation of the lowest candidates by B3LYP-D4 in C-PCM water, in PySCF, 3 runs (31 atoms): 149 to 1,011 s each on 16 vCPUs (AMD EPYC, Intel Xeon).", "vibrations by B3LYP-D4 in C-PCM water, in PySCF, 4 runs (31 atoms): 1,131 to 1,613 s each on 32 vCPUs (AMD EPYC).", "def2-TZVPD single points in PySCF, in four functionals in SMD water, and in ωB97M-V also in C-PCM and a vacuum, 4 runs (31 atoms): 949 to 1,509 s each on 8 vCPUs (AMD EPYC, Intel Xeon).", "search by a learned potential (OrbMol-v2) plus a model of solvation, 5 runs (14 to 17 atoms): 23 to 750 s each on 16 vCPUs (AMD EPYC, Intel Xeon).", "relaxation of the lowest candidates by B3LYP-D4 in C-PCM water, in PySCF, 4 runs (7 to 15 atoms): 24 to 232 s each on 4 vCPUs (AMD EPYC, Intel Xeon).", "vibrations by B3LYP-D4 in C-PCM water, in PySCF, 4 runs (14 to 17 atoms): 105 to 281 s each on 16 vCPUs (AMD EPYC).", "relaxation of the lowest candidates by B3LYP-D4 in C-PCM water, in PySCF, 2 runs (17 atoms): 199 to 1,300 s each on 8 vCPUs (AMD EPYC).", "def2-TZVPD single points in PySCF, in four functionals in SMD water, and in ωB97M-V also in C-PCM and a vacuum, 6 runs (7 to 17 atoms): 83 to 347 s each on 4 vCPUs (AMD EPYC, Intel Xeon).", "search by a learned potential (OrbMol-v2) plus a model of solvation, 2 runs (7 to 8 atoms): 141 to 193 s each on 4 vCPUs (AMD EPYC).", "vibrations by B3LYP-D4 in C-PCM water, in PySCF, 2 runs (7 to 8 atoms): 86 to 151 s each on 4 vCPUs (AMD EPYC)."]}